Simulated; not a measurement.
{"formula": "Mg3ZnO4", "space_group": "Pm-3m", "property": "point defect", "of": {"defect": "interstitial Zn"}, "method": {"name": "HSE06 supercell at one k-point, with the atoms held where r²SCAN left them after a search in PBEsol, and corrected for its size", "program": "VASP 6.6.1, with our DFT code for the band gap and the permittivities, and pydefect 0.10.1 for the correction", "known_error": "This sort of defect wasn't checked systematically, but donors' levels deeper than 0.1 eV were 0.3 eV from measured ones on average, and anion vacancies' 0.5 eV."}, "notes": ["Charges from +2 to 0 were calculated, in a supercell of 96 atoms whose images lie 10.3 Å apart. There, at one mean-value k-point, away from Γ, VASP relaxed five defect structures with PBEsol, and then, with r²SCAN, the best at each charge that the defect held. A relaxation stops, often at its first step in the second functional, once it is predicted to gain under 4 meV more in the first or 8 meV in the second, and that gain is counted. One that runs out of steps may have up to 50 meV left. The size correction (after Kumagai and Oba) uses a static permittivity of 12.3.", "Each charge's spin was chosen at a k-point that splits degenerate levels, and in PBEsol unless another came close there, so a higher one may be the true one. Only its likeliest places were calculated, so a lower one may have been missed. Only the nearest neighbours are listed, so longer bonds may be left out.", "The remaining notes are on the crystal's structure and ground state.", "The gap in r²SCAN is typically 20 to 30% too narrow, by our tests."], "caution": "Some of these results are doubtful; see the notes after them.", "values": {"host_band_gap_eV": 4.2, "stable_charges": [2, 1, 0], "further_charges_may_be_stable": true, "transition_levels": [{"charges": "+2/+1", "above_valence_band_eV": 3.31, "below_conduction_band_eV": 0.9}, {"charges": "+1/0", "above_valence_band_eV": 3.74, "below_conduction_band_eV": 0.46}]}, "structure": {"cell": {"a": 4.223}, "sites": [["Mg", "3c", 0, 0.5, 0.5], ["Zn", "1a", 0, 0, 0], ["O", "1b", 0.5, 0.5, 0.5], ["O", "3d", 0.5, 0, 0]], "relaxed_in": "r²SCAN", "starting_structure": "a calculated one from the Materials Project"}, "ground_state": {"method": "r²SCAN", "program": "our DFT code", "energy_above_hull_meV_per_atom": 22, "magnetic_order": "none"}, "notes_on_the_results": {"notes": ["VASP then ran HSE06 on three of the defect's structures and on the perfect cell, with the atoms held. Those are the states that were stable in r²SCAN or might become so, and the hybrid hasn't tested any other charge. The valence-band top is the perfect cell's highest level, moved by r²SCAN's step from its k-point to the true top, and the gap of 4.2 eV is HSE06's by our DFT code.", "As the Fermi level rises through the gap, the defect's charge goes from +2 to +1, then 0. (+2/+1) lies 3.31 eV above the valence-band top and 0.90 eV below the conduction-band bottom. (+1/0) lies 3.74 eV above the valence-band top and 0.46 eV below the conduction-band bottom. No negative state was found to be stable in the gap.", "Counting from the valence-band top, the study from r²SCAN's energies, in the same gap, has (+2/+1) at 3.28 eV; (+1/0) at 3.72 eV.", "At a charge of +2, it has 4 O at 1.86 to 2.08 Å and 1 Zn at 2.21 Å, and one Zn atom has moved 0.8 Å away from it. At a charge of +1, with one unpaired electron and 47% of the atoms' spin on two Zn, it has 3 O at 1.90 Å and 1 Zn at 2.12 Å, and one Zn atom has moved 1.0 Å away from it. At a charge of 0, it has 3 O at 1.95 Å and 1 Zn at 2.03 Å, and one Zn atom has moved 1.0 Å away from it.", "At a charge of 0, HSE06 leaves a force of 0.8 eV/Å, net of any in the perfect cell, on an atom, so that state might gain up to some tenths of an eV by relaxing.", "No run was made at a negative charge, since the search stops where PBEsol shows no level of the defect's own for more electrons, so such a state isn't ruled out.", "HSE06 often makes so wide a gap too narrow, by a few tenths of an eV or, in the widest, by over 2 eV, so levels may lie further from one edge or both than is given, and one just inside the true gap may be missed."]}, "run_times": {"this_property": ["Our DFT code, r²SCAN single point (8 atoms, 128 k-points): 4 s on 4 vCPUs (AMD EPYC).", "Our DFT code, HSE06 single point with band energies (8 atoms, 5×5×5 k-mesh, bands at 1 k-point): 11 s on 16 vCPUs (AMD EPYC).", "Our DFT code, r²SCAN single point with band energies (8 atoms, 256 k-points, bands at 4 k-points): 3 s on 4 vCPUs (Intel Xeon 6975P-C).", "Our DFT code, r²SCAN DFPT Γ-point phonons, permittivity and Born charges with their ground state (8 atoms, 128 k-points, further k-points of its own for the field's response): 25 s on 4 vCPUs (Intel Xeon 6975P-C).", "pydefect, finite-size charge corrections, 8 runs: 2 to 3 s each on 4 vCPUs, summing to 19 s.", "Its runs, timed or not, include those on the perfect crystal, and the semilocal search for the defect's structures."]}}